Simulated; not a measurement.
{"formula": "PbBiO2Cl", "space_group": "Cmcm", "property": "an insulator's quasiparticle gap, as photoemission measures it", "method": {"name": "G₀W₀, starting from the crystal as relaxed in r²SCAN", "program": "dft", "settings": {"start": "r²SCAN"}, "as_run": ["G₀W₀ from r²SCAN, by the DFT code, on the structure that r²SCAN relaxed in the DFT code, with the screening's full dependence on frequency and without spin–orbit coupling or phonons."], "by_quantity": ["band gap, least direct gap: G₀W₀ from r²SCAN"], "in_general": "One step of many-body perturbation theory corrects a starting functional's band edges for screened exchange and correlation. Excitons, phonons and spin–orbit coupling, which usually lower absorption edges, are left out. Started from r²SCAN it averaged 0.1 eV above 24 simple solids' measured gaps, and started from HSE06 0.3, scattering by 0.2. From r²SCAN, shallow filled d levels left gaps too narrow, by 1.4 eV in CuCl and 0.5 in ZnO, probably partly because our basis is incomplete. The DFT code calculates the quasiparticle levels. Our own scripts extrapolate them in plane waves and k-points, interpolate the corrections onto the crystal's denser bands, and for heavy atoms may estimate spin–orbit coupling from its effect in r²SCAN."}, "notes": ["G₀W₀ from r²SCAN, by the DFT code, on the structure that r²SCAN relaxed in the DFT code, with the screening's full dependence on frequency and without spin–orbit coupling or phonons."], "caution": "Some of these results are doubtful; see the notes after them.", "structure": {"cell": {"a": 5.649, "b": 12.501, "c": 5.592}, "sites": [["Pb", "4c", 0, 0.1064, 0.25], ["Bi", "4c", 0, 0.4118, 0.25], ["O", "8e", 0.2634, 0, 0], ["Cl", "4c", 0, 0.7549, 0.25]], "relaxed_in": "r²SCAN", "starting_structure": "a measured one from the Crystallography Open Database"}, "values": {"band_gap_by_G₀W₀_from_r²SCAN_in_eV": 3.49, "least_direct_gap_by_G₀W₀_from_r²SCAN_in_eV": 3.51, "excess_of_the_least_direct_gap_over_the_band_gap_by_G₀W₀_from_r²SCAN_in_eV": 0.02}, "notes_on_the_results": {"notes": ["Band gap by G₀W₀: 3.49 eV, indirect, from a point near k = (0.12, 0, 0.12) to Γ. At their nearest, the two edges' k-points lie 0.20 Å⁻¹ apart. The least direct gap is 3.51 eV, at Γ. In r²SCAN the valence-band top lies elsewhere, at a point near k = (0.58, 0, 0.42). G₀W₀ puts the band there 0.14 eV below its own top. Here k is in the reciprocal axes of the conventional cell.", "In r²SCAN, G₀W₀'s two edge states lie 2.57 eV apart. With bare exact exchange in place of r²SCAN's exchange and correlation they would lie 9.1 eV apart, so screening takes back 5.6 eV. The quasiparticles' weights Z are 0.77 at the top and 0.83 at the bottom.", "Convergence: 48 k-points, with the screening and the empty bands cut off at 100 eV, give an unconverged 3.07 eV. Extrapolating the mesh, from 27 and 48 points, changes that by −0.01 eV. Extrapolating the basis, by runs with harder PAW files and cutoffs of up to 260 eV on a coarser mesh, and by a remainder that is fitted to higher cutoffs in small cells, changes it by +0.43 eV. An edge lies between the mesh's points, where the correction is interpolated. The numerical error is about ±0.12 eV, mostly from interpolating between the mesh's k-points.", "Spin–orbit coupling narrows r²SCAN's gap by 0.19 eV, and with its effect on each edge G₀W₀ would give about 3.30 eV."], "on_the_method": {"caveats": ["An edge lies between the mesh's points, where the correction is interpolated. The numerical error is about ±0.12 eV, mostly from interpolating between the mesh's k-points."], "uncertainty_of_the_calculation": {"band gap": "0.12 eV"}}}, "run_times": {"this_calculation": ["G₀W₀@r²SCAN quasiparticle energies with their ground state, 4 runs (10 atoms): from 7 s (4 k-points, 496 bands, 100 eV screening cutoff) to 23 s (4 k-points, 1,014 bands, 165 eV screening cutoff) on 4 vCPUs, summing to 60 s.", "G₀W₀@r²SCAN quasiparticle energies with their ground state, 2 runs (10 atoms): 16 s (48 k-points, 496 bands, 100 eV screening cutoff) and 27 s (4 k-points, 1,944 bands, 260 eV screening cutoff) on 16 vCPUs.", "r²SCAN single point with band energies, 2 runs (10 atoms, 48 k-points): 5 s (bands at 2 k-points) and 6 s (bands at 14 k-points) on 4 vCPUs (AMD EPYC).", "r²SCAN+SOC single point with band energies (10 atoms, 48 k-points, with a search for the band edges over many further k-points): 24 s on 16 vCPUs (AMD EPYC).", "Together these used 23 vCPU-minutes."]}}